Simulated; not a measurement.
{"material": "Nb₃Ga₂ on H-terminated diamond(110)", "family": "contacts to diamond", "design": {"semiconductor": "diamond", "face": "(110)", "contact": "Nb3Ga2", "termination": "H"}, "name": "Nb₃Ga₂ on H-terminated diamond(110)", "semiconductor": "diamond", "semiconductor_face": "(110)", "contact": "Nb3Ga2", "contact_structure": "relaxed from COD 1523839", "contact_space_group": "P4/mbm", "spin": "none, so any magnetic order is left out", "terminating_element": "H", "segregated_element": null, "method": "Periodic cells of alternating semiconductor and contact, each with two interfaces and its own orientation of the contact, which takes the strain. The learned potential PET-MAD chose each cell's endings and arrangement. Our DFT code then relaxed all but the semiconductor's middle in r²SCAN (PAW, 480 eV). A barrier joins r²SCAN's Fermi level to the bulk's HSE06 band edges through the electrostatic potential in that middle, with spin–orbit coupling in the valence edge. It and the interface energy are means of the cell's two interfaces. The interface energy is against the bulk semiconductor and the strained contact, whose strain energy is the learned potential's, at the chemical potentials given, which are in the middle of any range that is left free, and against the pure element for any added atoms. That with no reservoir has each cell at the potentials that favour it least, of those that the two crystals allow. A relaxation has settled once its forces are under 0.12 eV/Å and the next step promises under 0.03 eV, or once they are under 0.35 eV/Å and two steps have gained under 0.03 eV.", "check_against_measurements": {"summary": "This method failed its comparison with measurements on such contacts. Against published hole barriers of 38 contacts on bare or terminated diamond, it was 0.62 eV off (root mean square), and 0.31 eV too high on average. The difference between two contacts or terminations was 0.66 eV off, which ties with the 0.67 eV of predicting none. Compounds and interface energies are unchecked. That comparison came before terminated faces were made to keep their order, and a rerun of most of those cases was no better. The calculated gap is 5.30 eV, against a measured 5.47 (as quoted by Baumann and Nemanich, Journal of Applied Physics 83, 2072, 1998). So these values are this method's, and aren't known to be a real contact's.", "properties": {}}, "notes": ["with one cell, the barrier is that of the arrangement found, and another search could give a different one", "every interface is clean and at 0 K; the search lets the outer 3 to 4 Å of each crystal mix, which for a reactive metal can take up most or all of the contact, as that may be only 11 Å thick", "the search is short and can miss the lowest arrangement, and the barriers have no image lowering or band bending", "the k-mesh is shifted to leave out the zone's centre, so states at a band's very edge aren't sampled; a negative barrier means that the Fermi level lies in the band, and its size is rough", "VASP supplied the band edges' small steps from the k-mesh to the true extrema, and the spin–orbit shift", "each face has one terminating atom for each of its outer atoms, and the search favoured arrangements that keep that layer on it under the contact"], "caution": "Some of these results are doubtful; see the notes after them.", "electron_barrier_eV": 4.9, "hole_barrier_eV": 0.39, "hse06_band_gap_eV": 5.3, "interface_energy_J_per_m2": 1.53, "interface_energy_with_no_reservoir_J_per_m2": 1.7, "values_are": "means over the cells", "cells_without_a_result": 0, "barrier_standard_error_eV": 0.14, "barrier_standard_error_is": "from the 0.14 eV by which such a contact's cells usually scatter", "chemical_potentials_against_the_elements_eV": {"C": 0.0, "Nb": -0.37, "Ga": -0.56}, "cells": [{"contact_face": "(101)", "contact_strains_percent": [3.1, -2.5], "area_angstrom2": 53.8, "formula": "C156H24Ga16Nb21", "electron_barrier_eV": 4.9, "hole_barrier_eV": 0.39, "interface_energy_J_per_m2": 1.53, "rough_electron_barriers_at_the_semiconductors_upper_and_lower_faces_from_the_field_in_its_middle_eV": [4.96, 4.85], "k_mesh": [4, 4, 1], "largest_force_eV_per_angstrom": 0.166, "relaxation_settled": true, "thickest_mixed_layer_angstrom": 0.0, "contact_atoms": 37, "contact_atoms_over_3.6_angstrom_from_the_semiconductors": 35, "structure_from_the_learned_potential": {"lattice_angstrom": [[0.0, 7.121, 0.0], [-7.553, 0.0, 0.0], [0.561, -3.448, 33.417]], "species": ["Ga", "Nb", "Nb", "Ga", "Nb", "Nb", "Ga", "Nb", "Ga", "Ga", "H", "H", "H", "H", "H", "H", "H", "H", "H", "H", "H", "H", "C", "C", "C", "C", "C", "C", "C", "C", "C", "C", "C", "C", "C", "C", "C", "C", "C", "C", "C", "C", "C", "C", "C", "C", "C", "C", "C", "C", "C", "C", "C", "C", "C", "C", "C", "C", "C", "C", "C", "C", "C", "C", "C", "C", "C", "C", "C", "C", "C", "C", "C", "C", "C", "C", "C", "C", "C", "C", "C", "C", "C", "C", "C", "C", "C", "C", "C", "C", "C", "C", "C", "C", "C", "C", "C", "C", "C", "C", "C", "C", "C", "C", "C", "C", "C", "C", "C", "C", "C", "C", "C", "C", "C", "C", "C", "C", "C", "C", "C", "C", "C", "C", "C", "C", "C", "C", "C", "C", "C", "C", "C", "C", "C", "C", "C", "C", "C", "C", "C", "C", "C", "C", "C", "C", "C", "C", "C", "C", "C", "C", "C", "C", "C", "C", "C", "C", "C", "C", "C", "C", "C", "C", "C", "C", "C", "C", "C", "C", "C", "C", "C", "C", "C", "C", "C", "C", "H", "H", "H", "H", "H", "H", "H", "H", "H", "H", "H", "H", "Ga", "Ga", "Nb", "Ga", "Nb", "Nb", "Ga", "Nb", "Nb", "Ga", "Nb", "Nb", "Ga", "Nb", "Ga", "Nb", "Nb", "Ga", "Nb", "Ga", "Nb", "Nb", "Ga", "Nb", "Ga", "Nb", "Nb"], "cartesian_positions_angstrom": [[-0.787, 3.0, -14.664], [-7.56, 5.661, -14.289], [-2.8, 4.454, -13.761], [-6.92, 1.147, -13.454], [-2.104, 1.003, -13.269], [-4.563, 2.365, -12.906], [-5.233, 5.09, -12.853], [-7.352, 3.608, -12.324], [-1.323, 5.851, -11.889], [-2.264, 3.032, -11.545], [-6.292, 1.469, -9.076], [-5.032, 6.538, -9.064], [-2.51, 6.548, -9.066], [-3.776, 5.026, -9.07], [-0.002, 2.984, -9.068], [-6.296, 5.02, -9.083], [-5.034, 2.976, -9.07], [-0.012, 6.543, -9.063], [-1.261, 1.473, -9.068], [-3.77, 1.471, -9.076], [-1.258, 5.027, -9.064], [-2.515, 2.981, -9.056], [-5.033, 0.022, -8.152], [-6.292, 4.435, -8.158], [-2.516, 0.024, -8.151], [-6.296, 0.874, -8.157], [-3.778, 4.433, -8.151], [-5.036, 3.576, -8.156], [-3.774, 0.879, -8.157], [-0.003, 0.021, -8.149], [-1.259, 0.878, -8.152], [0.003, 3.583, -8.15], [-1.257, 4.435, -8.145], [-2.518, 3.585, -8.139], [0.001, 6.227, -6.921], [-6.294, 5.341, -6.924], [-5.036, 6.226, -6.925], [-5.036, 2.665, -6.925], [-6.294, 1.78, -6.924], [-3.775, 5.346, -6.923], [-2.514, 6.228, -6.926], [-1.26, 1.782, -6.919], [0.0, 2.664, -6.925], [-3.777, 1.779, -6.92], [-1.256, 5.341, -6.916], [-2.518, 2.665, -6.918], [-5.038, 3.556, -5.664], [-0.002, 7.118, -5.661], [-5.032, 7.118, -5.665], [-6.294, 0.883, -5.666], [-3.774, 0.889, -5.66], [-6.294, 4.452, -5.663], [-3.781, 4.45, -5.665], [0.002, 3.558, -5.665], [-2.519, 3.563, -5.662], [-2.518, -0.006, -5.664], [-1.261, 0.888, -5.663], [-1.257, 4.449, -5.66], [-5.034, 2.67, -4.404], [-3.778, 5.342, -4.407], [-6.293, 1.778, -4.41], [-6.294, 5.342, -4.405], [-5.036, 6.232, -4.405], [-2.518, 6.231, -4.404], [0.001, 2.67, -4.405], [-0.0, 6.231, -4.402], [-1.26, 1.781, -4.406], [-1.258, 5.341, -4.404], [-3.774, 1.782, -4.405], [-2.517, 2.674, -4.406], [0.0, 0.0, -3.147], [-1.259, 4.451, -3.147], [0.0, 3.561, -3.147], [-1.259, 0.89, -3.147], [-5.036, 0.0, -3.147], [-6.294, 4.451, -3.147], [-5.036, 3.561, -3.147], [-6.294, 0.89, -3.147], [-2.518, 0.0, -3.147], [-3.777, 4.451, -3.147], [-2.518, 3.561, -3.147], [-3.777, 0.89, -3.147], [-6.294, 1.78, -1.888], [0.0, 6.231, -1.888], [-6.294, 5.341, -1.888], [0.0, 2.67, -1.888], [-3.777, 1.78, -1.888], [-5.036, 6.231, -1.888], [-3.777, 5.341, -1.888], [-5.036, 2.67, -1.888], [-1.259, 1.78, -1.888], [-2.518, 6.231, -1.888], [-1.259, 5.341, -1.888], [-2.518, 2.67, -1.888], [-5.036, 3.561, -0.629], [-6.294, 0.89, -0.629], [-5.036, 0.0, -0.629], [-6.294, 4.451, -0.629], [-2.518, 3.561, -0.629], [-3.777, 0.89, -0.629], [-2.518, 0.0, -0.629], [-3.777, 4.451, -0.629], [0.0, 3.561, -0.629], [-1.259, 0.89, -0.629], [0.0, 0.0, -0.629], [-1.259, 4.451, -0.629], [-3.777, 5.341, 0.629], [-5.036, 2.67, 0.629], [-3.777, 1.78, 0.629], [-5.036, 6.231, 0.629], [-1.259, 5.341, 0.629], [-2.518, 2.67, 0.629], [-1.259, 1.78, 0.629], [-2.518, 6.231, 0.629], [-6.294, 5.341, 0.629], [-7.553, 2.67, 0.629], [-6.294, 1.78, 0.629], [-7.553, 6.231, 0.629], [-2.518, 0.0, 1.888], [-3.777, 4.451, 1.888], [-2.518, 3.561, 1.888], [-3.777, 0.89, 1.888], [0.0, 0.0, 1.888], [-1.259, 4.451, 1.888], [0.0, 3.561, 1.888], [-1.259, 0.89, 1.888], [-5.036, 0.0, 1.888], [-6.294, 4.451, 1.888], [-5.036, 3.561, 1.888], [-6.294, 0.89, 1.888], [-1.259, 1.78, 3.147], [-2.518, 6.231, 3.147], [-1.259, 5.341, 3.147], [-2.518, 2.67, 3.147], [-6.294, 1.78, 3.147], [-7.553, 6.231, 3.147], [-6.294, 5.341, 3.147], [-7.553, 2.67, 3.147], [-3.777, 1.78, 3.147], [-5.036, 6.231, 3.147], [-3.777, 5.341, 3.147], [-5.036, 2.67, 3.147], [-2.517, 3.56, 4.404], [-7.553, 3.562, 4.405], [-5.034, 3.561, 4.406], [-2.519, -0.0, 4.405], [-1.259, 4.452, 4.405], [0.001, 0.001, 4.404], [-5.034, 0.002, 4.405], [-6.293, 4.45, 4.406], [-3.776, 0.892, 4.406], [-3.776, 4.452, 4.406], [-1.259, 0.89, 4.404], [-6.293, 0.89, 4.404], [-2.514, 2.669, 5.664], [-2.517, 6.23, 5.664], [-1.256, 5.346, 5.664], [-5.035, 2.666, 5.666], [-7.554, 2.669, 5.664], [-3.777, 5.346, 5.666], [-3.774, 1.785, 5.665], [0.003, 6.231, 5.664], [-5.035, 6.231, 5.668], [-6.291, 5.345, 5.665], [-6.296, 1.784, 5.664], [-1.258, 1.781, 5.664], [-1.262, 4.432, 6.888], [-1.259, 0.873, 6.895], [-2.519, 3.578, 6.893], [-3.771, 0.874, 6.893], [-3.775, 4.433, 6.892], [-5.034, 3.579, 6.894], [-2.515, 0.016, 6.893], [-6.29, 0.872, 6.892], [-7.554, 3.582, 6.893], [-6.293, 4.433, 6.894], [-5.03, 0.02, 6.9], [-7.551, 0.021, 6.895], [-1.266, 1.47, 7.81], [-2.518, 2.978, 7.808], [-3.763, 1.474, 7.807], [-1.265, 5.036, 7.804], [-2.514, 6.54, 7.807], [-3.77, 5.033, 7.808], [-5.032, 2.982, 7.812], [-6.29, 1.472, 7.806], [-5.031, 6.539, 7.817], [-6.293, 5.029, 7.811], [-0.006, 2.988, 7.812], [-0.003, 6.546, 7.811], [-1.76, 4.976, 10.272], [-2.715, 2.154, 10.614], [-4.22, 4.395, 11.051], [-6.35, 2.932, 11.593], [-7.037, 5.656, 11.657], [-1.926, 7.003, 11.996], [-4.662, 6.856, 12.196], [-1.237, 3.553, 12.498], [-4.025, 2.348, 13.021], [-3.25, 5.007, 13.4], [-6.635, 1.019, 13.52], [-5.86, 4.636, 13.926], [-1.702, 1.388, 14.103], [-0.958, 5.836, 14.516], [-0.212, 3.162, 14.935], [-3.687, 7.091, 15.038], [-2.824, 3.486, 15.524], [-6.255, 6.731, 15.706], [-5.514, 2.28, 16.072], [-4.77, 4.949, 16.445], [-0.651, 1.069, 16.626], [-7.341, 4.594, 17.11], [-3.266, 1.395, 17.22], [-2.514, 5.843, 17.63], [-1.772, 3.169, 18.044], [-5.17, 7.036, 18.227], [-4.39, 3.547, 18.634]]}, "structure_relaxed_in_r2scan": {"lattice_angstrom": [[0.0, 7.121, 0.0], [-7.553, 0.0, 0.0], [0.564, -3.444, 33.449]], "species": ["Ga", "Nb", "Nb", "Ga", "Nb", "Nb", "Ga", "Nb", "Ga", "Ga", "H", "H", "H", "H", "H", "H", "H", "H", "H", "H", "H", "H", "C", "C", "C", "C", "C", "C", "C", "C", "C", "C", "C", "C", "C", "C", "C", "C", "C", "C", "C", "C", "C", "C", "C", "C", "C", "C", "C", "C", "C", "C", "C", "C", "C", "C", "C", "C", "C", "C", "C", "C", "C", "C", "C", "C", "C", "C", "C", "C", "C", "C", "C", "C", "C", "C", "C", "C", "C", "C", "C", "C", "C", "C", "C", "C", "C", "C", "C", "C", "C", "C", "C", "C", "C", "C", "C", "C", "C", "C", "C", "C", "C", "C", "C", "C", "C", "C", "C", "C", "C", "C", "C", "C", "C", "C", "C", "C", "C", "C", "C", "C", "C", "C", "C", "C", "C", "C", "C", "C", "C", "C", "C", "C", "C", "C", "C", "C", "C", "C", "C", "C", "C", "C", "C", "C", "C", "C", "C", "C", "C", "C", "C", "C", "C", "C", "C", "C", "C", "C", "C", "C", "C", "C", "C", "C", "C", "C", "C", "C", "C", "C", "C", "C", "C", "C", "C", "C", "H", "H", "H", "H", "H", "H", "H", "H", "H", "H", "H", "H", "Ga", "Ga", "Nb", "Ga", "Nb", "Nb", "Ga", "Nb", "Nb", "Ga", "Nb", "Nb", "Ga", "Nb", "Ga", "Nb", "Nb", "Ga", "Nb", "Ga", "Nb", "Nb", "Ga", "Nb", "Ga", "Nb", "Nb"], "cartesian_positions_angstrom": [[-0.782, 3.012, -14.657], [-7.574, 5.691, -14.284], [-2.822, 4.432, -13.781], [-6.912, 1.13, -13.519], [-2.093, 0.997, -13.292], [-4.576, 2.357, -12.913], [-5.278, 5.035, -12.932], [-7.356, 3.525, -12.28], [-1.24, 5.741, -11.883], [-2.274, 3.006, -11.555], [-6.295, 1.463, -9.077], [-5.034, 6.55, -9.078], [-2.513, 6.545, -9.08], [-3.77, 5.028, -9.082], [-0.012, 2.993, -9.076], [-6.296, 5.026, -9.077], [-5.028, 2.989, -9.077], [-0.005, 6.547, -9.078], [-1.261, 1.46, -9.075], [-3.767, 1.462, -9.075], [-1.264, 5.028, -9.07], [-2.513, 2.984, -9.076], [-5.034, 0.021, -8.161], [-6.294, 4.434, -8.158], [-2.516, 0.015, -8.161], [-6.296, 0.87, -8.159], [-3.774, 4.437, -8.164], [-5.033, 3.583, -8.158], [-3.773, 0.872, -8.156], [-0.002, 0.017, -8.16], [-1.26, 0.871, -8.156], [-0.003, 3.586, -8.153], [-1.262, 4.437, -8.151], [-2.517, 3.583, -8.154], [0.002, 6.23, -6.927], [-6.293, 5.346, -6.927], [-5.034, 6.232, -6.928], [-5.036, 2.669, -6.929], [-6.295, 1.783, -6.929], [-3.778, 5.344, -6.929], [-2.518, 6.228, -6.928], [-1.26, 1.784, -6.927], [-0.001, 2.668, -6.928], [-3.776, 1.786, -6.927], [-1.257, 5.346, -6.923], [-2.517, 2.669, -6.928], [-5.034, 3.561, -5.665], [0.001, 7.118, -5.662], [-5.037, 7.121, -5.665], [-6.296, 0.892, -5.664], [-3.776, 0.889, -5.668], [-6.294, 4.452, -5.666], [-3.775, 4.452, -5.666], [0.0, 3.561, -5.663], [-2.518, 3.558, -5.663], [-2.517, -0.003, -5.665], [-1.258, 0.89, -5.666], [-1.26, 4.451, -5.664], [-5.033, 2.671, -4.406], [-3.777, 5.341, -4.406], [-6.293, 1.782, -4.405], [-6.294, 5.341, -4.406], [-5.036, 6.232, -4.406], [-2.518, 6.232, -4.405], [0.0, 2.67, -4.405], [-0.001, 6.23, -4.404], [-1.259, 1.78, -4.407], [-1.26, 5.34, -4.406], [-3.777, 1.778, -4.408], [-2.519, 2.669, -4.405], [0.0, 0.0, -3.147], [-1.259, 4.451, -3.147], [0.0, 3.561, -3.147], [-1.259, 0.89, -3.147], [-5.036, 0.0, -3.147], [-6.294, 4.451, -3.147], [-5.036, 3.561, -3.147], [-6.294, 0.89, -3.147], [-2.518, 0.0, -3.147], [-3.777, 4.451, -3.147], [-2.518, 3.561, -3.147], [-3.777, 0.89, -3.147], [-6.294, 1.78, -1.888], [0.0, 6.231, -1.888], [-6.294, 5.341, -1.888], [0.0, 2.67, -1.888], [-3.777, 1.78, -1.888], [-5.036, 6.231, -1.888], [-3.777, 5.341, -1.888], [-5.036, 2.67, -1.888], [-1.259, 1.78, -1.888], [-2.518, 6.231, -1.888], [-1.259, 5.341, -1.888], [-2.518, 2.67, -1.888], [-5.036, 3.561, -0.629], [-6.294, 0.89, -0.629], [-5.036, 0.0, -0.629], [-6.294, 4.451, -0.629], [-2.518, 3.561, -0.629], [-3.777, 0.89, -0.629], [-2.518, 0.0, -0.629], [-3.777, 4.451, -0.629], [0.0, 3.561, -0.629], [-1.259, 0.89, -0.629], [0.0, 0.0, -0.629], [-1.259, 4.451, -0.629], [-3.777, 5.341, 0.629], [-5.036, 2.67, 0.629], [-3.777, 1.78, 0.629], [-5.036, 6.231, 0.629], [-1.259, 5.341, 0.629], [-2.518, 2.67, 0.629], [-1.259, 1.78, 0.629], [-2.518, 6.231, 0.629], [-6.294, 5.341, 0.629], [-7.553, 2.67, 0.629], [-6.294, 1.78, 0.629], [-7.553, 6.231, 0.629], [-2.518, 0.0, 1.888], [-3.777, 4.451, 1.888], [-2.518, 3.561, 1.888], [-3.777, 0.89, 1.888], [0.0, 0.0, 1.888], [-1.259, 4.451, 1.888], [0.0, 3.561, 1.888], [-1.259, 0.89, 1.888], [-5.036, 0.0, 1.888], [-6.294, 4.451, 1.888], [-5.036, 3.561, 1.888], [-6.294, 0.89, 1.888], [-1.259, 1.78, 3.147], [-2.518, 6.231, 3.147], [-1.259, 5.341, 3.147], [-2.518, 2.67, 3.147], [-6.294, 1.78, 3.147], [-7.553, 6.231, 3.147], [-6.294, 5.341, 3.147], [-7.553, 2.67, 3.147], [-3.777, 1.78, 3.147], [-5.036, 6.231, 3.147], [-3.777, 5.341, 3.147], [-5.036, 2.67, 3.147], [-2.519, 3.559, 4.404], [-7.553, 3.561, 4.405], [-5.035, 3.559, 4.406], [-2.516, -0.002, 4.406], [-1.26, 4.45, 4.404], [-0.002, -0.002, 4.407], [-5.035, 0.0, 4.406], [-6.294, 4.45, 4.405], [-3.775, 0.889, 4.404], [-3.777, 4.451, 4.405], [-1.259, 0.892, 4.407], [-6.296, 0.889, 4.406], [-2.518, 2.666, 5.664], [-2.518, 6.228, 5.669], [-1.258, 5.345, 5.665], [-5.035, 2.668, 5.669], [-7.552, 2.668, 5.666], [-3.777, 5.344, 5.667], [-3.778, 1.783, 5.665], [0.001, 6.229, 5.67], [-5.035, 6.229, 5.668], [-6.293, 5.342, 5.668], [-6.293, 1.783, 5.667], [-1.258, 1.783, 5.67], [-1.26, 4.432, 6.892], [-1.26, 0.874, 6.903], [-2.516, 3.578, 6.89], [-3.773, 0.873, 6.896], [-3.774, 4.43, 6.894], [-5.035, 3.581, 6.899], [-2.516, 0.018, 6.899], [-6.296, 0.871, 6.898], [-7.555, 3.58, 6.897], [-6.296, 4.432, 6.9], [-5.033, 0.023, 6.895], [-7.556, 0.019, 6.901], [-1.263, 1.466, 7.821], [-2.518, 2.984, 7.807], [-3.768, 1.467, 7.814], [-1.265, 5.031, 7.814], [-2.515, 6.548, 7.817], [-3.763, 5.022, 7.818], [-5.033, 2.986, 7.817], [-6.297, 1.463, 7.815], [-5.03, 6.549, 7.811], [-6.298, 5.023, 7.821], [-0.006, 2.989, 7.815], [-0.01, 6.549, 7.82], [-1.745, 5.0, 10.288], [-2.782, 2.266, 10.613], [-4.217, 4.483, 11.011], [-6.296, 2.974, 11.662], [-6.998, 5.652, 11.647], [-1.928, 7.01, 12.022], [-4.661, 6.877, 12.254], [-1.199, 3.573, 12.512], [-4.001, 2.316, 13.015], [-3.239, 4.995, 13.388], [-6.626, 1.044, 13.558], [-5.863, 4.672, 13.923], [-1.693, 1.396, 14.135], [-0.958, 5.843, 14.531], [-0.196, 3.193, 14.961], [-3.68, 7.083, 15.037], [-2.822, 3.479, 15.531], [-6.253, 6.732, 15.722], [-5.505, 2.281, 16.09], [-4.757, 4.951, 16.458], [-0.635, 1.082, 16.649], [-7.33, 4.6, 17.143], [-3.261, 1.369, 17.22], [-2.498, 5.84, 17.65], [-1.764, 3.165, 18.045], [-5.147, 7.011, 18.258], [-4.384, 3.519, 18.622]]}}], "notes_on_the_results": {"notes": ["at hole barriers under 0.59 eV the Fermi level is inside r²SCAN's own valence band, whose holes may hold the barrier up", "the search could add or remove atoms at the chemical potentials given, as if from a reservoir, and the interface energy includes what that gained; had the two crystals been their only source, with pure elements left over, the same cells would give 1.70 J/m², or less if those elements reacted in turn"]}, "run_times": ["structure search with the learned potential PET-MAD (217 atoms): 1,526 s on 16 vCPUs (AMD EPYC).", "r²SCAN relaxation in our DFT code (217 atoms): 325 s on 16 vCPUs (AMD EPYC).", "r²SCAN single point in our DFT code (217 atoms): 711 s on 16 vCPUs (Intel Xeon)."]}